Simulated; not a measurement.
{"formula": "Ag3SF", "space_group": "R3", "property": "relaxed structure and formation energy", "method": {"name": "r²SCAN", "program": "dft", "known_error": "On compounds other than oxides and halides in our tests, it missed measured formation enthalpies by 0.06 eV per atom and volumes by 1.6% on average. Its competing phases and elements may have used any of our builds. Put on one zero, their energies agreed within 0.13 meV per atom in nine of ten, but about one magnetic run in fifty ended in another state."}, "notes": ["The hull is built from a list of measured and predicted phases of these elements, in the same method. Most of those were relaxed by a learned potential and then loosely by DFT, which in a few left the potential's cell as it was.", "In our tests the cohesive energies of 22 transition metals missed by 0.4 eV per atom on average, and a compound carries its elements' errors in proportion.", "The formation energy is relative to fcc Ag, orthorhombic S₈ and F₂ molecules.", "r²SCAN puts Cu's and Ag's filled d levels too high, so such a compound's gap is typically 0.6 to 1.1 eV too narrow, and can close."], "caution": "Some of these results are doubtful; see the notes after them.", "values": {"formation_energy_eV_per_atom": -0.531, "energy_above_hull_meV_per_atom": 27, "cohesive_energy_eV_per_atom": 3.02, "band_gap_eV": 0.73, "gap_is_direct": false, "least_direct_gap_eV": 0.88, "density_g_per_cm3": 6.45, "volume_Å3_per_atom": 19.29, "magnetic_order": "none", "dimensions_of_bonding": 3, "is_polar": true, "nearest_neighbours_Å": {"Ag–F": 2.31, "Ag–S": 2.47}, "neighbours": {"Ag": "1 F at 2.31 Å, 2 S at 2.47 and 2.50 Å and 4 Ag (2 at 2.96 and 2 at 3.03 Å)", "S": "6 Ag (3 at 2.47 and 3 at 2.50 Å)", "F": "3 Ag at 2.31 Å"}, "lowest_mixture_of_other_formulas": [{"formula": "Ag2S", "space_group": "Cmcm", "share_of_atoms": 0.4, "formation_energy_eV_per_atom": -0.125, "structure_is_from": "the Materials Project"}, {"formula": "Ag3SF2", "space_group": "Immm", "share_of_atoms": 0.4, "formation_energy_eV_per_atom": -0.845, "structure_is_from": "Alexandria"}, {"formula": "Ag2F", "space_group": "P-3m1", "share_of_atoms": 0.2, "formation_energy_eV_per_atom": -0.847, "structure_is_from": "the Materials Project"}], "energy_above_that_mixture_meV_per_atom": 27}, "structure": {"cell": {"a": 6.124, "c": 8.911}, "sites": [["Ag", "9b", 0.0073, 0.2827, 0], ["S", "3a", 0, 0, 0.2002], ["F", "3a", 0, 0, 0.6123]], "relaxed_in": "r²SCAN", "before_relaxation": {"source": "a calculated one, made by putting other elements into a structure from the Materials Project or the Crystallography Open Database and relaxing it with the learned potential PET-OMat", "space_group": "R3", "cell": {"a": 6.193, "c": 9.077}, "sites": [["Ag", "9b", 0.022, 0.2891, 0], ["S", "3a", 0, 0, 0.1991], ["F", "3a", 0, 0, 0.6867]]}}, "notes_on_the_results": {"notes": ["DFT reaches this structure both by itself and after a learned potential has taken the relaxation's first steps. No distortion of lower symmetry was looked for, except any that an order of spins or orbitals brings, so the crystal may be unstable against one.", "The crystal's relaxation moved far from the starting structure.", "Through its 2 S and 1 F, Ag shares corners with 12 Ag (Ag–S/F–Ag 74 to 137°).", "Another structure of this formula, one from Alexandria in space group P2_1/c, lies 20 meV per atom below the crystal. That structure has a formation energy of −0.551 eV per atom and 17.3 Å³ per atom, and is listed with 20 atoms in its primitive cell. On its own mesh of k-points, that structure's gap is 0.4 eV in r²SCAN (a full calculation, which looks between those k-points, may find it up to 1 eV narrower, or closed).", "No moments survive from a start with parallel spins.", "The band gap is indirect, from a point near k = (0.19, 0, 0.48) to Γ. The least direct gap lies at a point near k = (0, 0, 0.09). Here k is in the reciprocal axes of the conventional cell."]}, "run_times": {"relaxation_and_ground_state": ["r²SCAN single point, 5 runs (5 atoms): from 8 s (108 k-points, spin-polarised) to 12 s (432 k-points) on 4 vCPUs (AMD EPYC), summing to 48 s.", "r²SCAN relaxation, 3 runs (5 atoms): from 9 s (108 k-points, 5 steps) to 16 s (200 k-points, 9 steps) on 4 vCPUs (AMD EPYC), summing to 38 s.", "r²SCAN single point with band energies, 3 runs (5 atoms, 250 k-points): from 9 s (bands at 23 k-points) to 25 s (bands at 247 k-points) on 4 vCPUs (AMD EPYC), summing to 44 s.", "Together these used 8.7 vCPU-minutes."]}}